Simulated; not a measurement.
{"formula": "MoZn6", "space_group": "Fm-3m", "property": "Raman spectrum", "method": {"name": "harmonic modes at Γ, from force constants by displacements in r²SCAN", "program": "The DFT code, with our own scripts for the modes and their symmetries", "known_error": "In our tests on 8 metals, half of 23 measured Raman lines were met within 2.1%, but three were 13 to 15% off."}, "notes": ["Scattering by magnons is left out.", "The k-points can move a metal's low modes far: in our tests a denser mesh raised one by half in one metal, and made a large imaginary one real in another."], "caution": "The crystal's structure or ground state is in some doubt; see the notes after the results.", "values": {"lines_allowed_by_symmetry": 0, "strongest_line_cm-1": null, "strongest_line_percent_of_area": null, "strongest_line_efficiency_1e-9_per_cm_per_sr": 0, "total_efficiency_1e-9_per_cm_per_sr": 0, "lines": [], "optical_modes_by_where_symmetry_allows_them": {"infrared": "3T1u", "neither Raman nor infrared": "A2u + Eu + 2T2u"}}, "structure": {"cell": {"a": 7.62}, "sites": [["Mo", "4a", 0, 0, 0], ["Zn", "24d", 0, 0.25, 0.25]], "relaxed_in": "r²SCAN", "starting_structure": "a calculated one from the Materials Project"}, "ground_state": {"method": "r²SCAN", "program": "dft", "energy_above_hull_meV_per_atom": 4, "magnetic_order": "ferromagnetic"}, "notes_on_the_results": {"notes": ["There is no first-order Raman line. Weaker scattering by pairs of phonons isn't calculated.", "A separate calculation of its harmonic spectrum, by frozen waves, found no imaginary mode at its own wavevectors.", "The remaining notes are on the crystal's structure and ground state.", "DFT often gives a metal weak moments that the real one lacks, so this one's may not be real."]}, "run_times": {"this_property": ["r²SCAN finite-difference Γ-point phonons with their ground state (7 atoms, 9×9×9 k-mesh, spin-polarised): 64 s on 16 vCPUs (AMD EPYC)."]}}